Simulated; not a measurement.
{"property": "XPS core-level shifts at a defect", "host": "Hf₀.₅Zr₀.₅O₂ in hafnia's polar orthorhombic form, with Hf and Zr in alternate (001) planes", "formula": "HfZrO4", "space_group": "Pc", "defect": "a vacancy of Zr", "symbol": "v_Zr(-4)", "charge": -4, "series": ["Core-level shifts of the host's atoms around native defects in Hf₀.₅Zr₀.₅O₂ in hafnia's polar orthorhombic form, with Hf and Zr in alternate (001) planes"], "method": "Every value is calculated by DFT, and not measured, in the plane-wave PAW program VASP 6.6.1. The cell has 144 sites, on a lattice from r²SCAN in our DFT code, with one mean-value k-point, a cutoff of 410 eV and the PAW files Hf_sv_GW, O and Zr_sv. The start is the lowest state of this charge in an earlier search of many sites, shapes and spins, in r²SCAN and HSE06. Its relaxation is in the meta-GGA r²SCAN, as a closed shell. That state's bonds, charges and core levels are used to choose at most three atoms, within 5.5 Å of the defect. On that structure, r²SCAN, the screened hybrid HSE06 and the GGA PBEsol give each one's binding energy as the difference of two total energies (ΔSCF), without and with a whole core hole. Its electron leaves the cell, the valence electrons relax, and the atoms and the other core electrons are held. The hole has no spin, and there is no spin–orbit coupling. Such an energy holds a constant of the PAW file, so only its shift is given, from a reference in the same supercell. Our own code aligns each cell with the perfect one by its far atoms' core levels, and takes out the potential of a charged defect's images, as Kumagai and Oba's point charges (Phys. Rev. B 89, 195205) in the crystal's calculated static permittivity. Bader charges are from critic2, with the smooth valence density summed in the whole density's basins, so they can differ from all-electron ones. The warm-ups start from neutral atoms' density, which in a charged cell draws a harmless warning from VASP's mixer (BRMIX).", "definitions": "A positive shift is to a higher binding energy. It's that between two peaks of one sample, with one Fermi level, in the limit of few defects. A defect that moves the Fermi level also moves all the peaks together, which isn't counted. A charged defect's own potential is counted, with no screening by free carriers or by a nearby defect of the other sign. The initial-state part is from the Kohn–Sham core level in the ground state, and the screening part is the rest, which is negative where the electrons screen the hole better than at the reference. The final state is the one that an SCF with a closed shell reached, and there are no satellites, widths or intensities. Few atoms lie beside a dilute defect, so a shift doesn't show that its peak could be seen. A small v is a vacancy.", "lab_check": "This method missed its lab check, whose mark was a mean miss of 25%. On 36 shifts of a host's atom with one or two known bonds changed, r²SCAN's mean miss was 0.63 eV, or 56% of the measured shifts' mean size (59% in HSE06 and 52% in PBEsol). Of the 34 that were measured at 0.3 eV or more, it gave 33 the right sign and 1 almost no shift, but it gave the smaller shift of Si–H in silicon the wrong sign. All are lines of O, C, Si, Ge or As, so no metal's line was checked, and none was measured at a lone defect in a bulk crystal. They are of the same bond at a surface, at an interface or in a film, where its strain, screening and charge differ. Our shift was too large in 13 of the 14 where our defect was charged (mostly O–H), and too small in 15 of the 22 where it was neutral. On 6 shifts between two forms of a guest, mostly in heavily doped or implanted samples, r²SCAN's mean miss was 2.55 eV (89%), with every sign right. Most of that miss is from two shifts in SiO₂ between forms of opposite charge, which it made about 2.5 times too large.", "known_error": "In our tests in r²SCAN, a cell about twice as large moved 35 shifts at 16 charged defects by a mean 0.02 eV (1.5% of their mean size) and at most 0.08, and 12 shifts at 6 neutral ones by a mean 0.04 eV (6%) and at most 0.15, at a deep defect in silicon. A cutoff of 600 eV with harder PAW files for the light elements moved 20 shifts by a mean 0.01 eV (0.7%). Like atoms' core levels in the perfect cells differ by up to 0.04 eV, and mostly by under 0.01, so a shift of under 0.1 eV means little. Searching 61 defects again, with three times the random moves, found a lower state at 7 of their 183 stable charges (4%).", "notes": ["In our tests on a few gas molecules, this PAW file for Hf, with its frozen core, made Hf 4f shifts from the HfO₂ molecule's line about 0.3 eV (19%) larger than all-electron ΔSCF's in PySCF."], "lines": [{"line": "O 1s", "atom": "O1", "which": "the O whose bonds the defect changes most, or one of several such, which is on or near a site of its own, 2.2 Å from the nearest part of the defect", "neighbours_in_r²SCAN": "1 Hf at 1.97 Å and 1 Zr at 1.98 Å", "Bader_charge_in_r²SCAN_e": -1.21, "against": "the line of O on the same kind of site in the perfect crystal", "shift_eV": {"r²SCAN": -1.43, "HSE06": -1.5, "PBEsol": -1.38}, "shift_from_the_mean_line_of_all_its_sites_eV": {"r²SCAN": -1.65, "HSE06": -1.73, "PBEsol": -1.6}, "agreement_between_methods": "The three methods agree on the sign. They span 0.12 eV, or 8% of their mean size.", "parts_in_r²SCAN_eV": {"initial_state": -1.33, "screening": -0.1}, "alignment_and_images_included_in_r²SCAN_eV": -0.75, "reference_sites_in_r²SCAN": [{"share": 0.25, "neighbours": "2 Hf at 2.12 to 2.24 Å and 2 Zr at 2.15 to 2.26 Å", "Bader_charge_e": -1.34, "shift_from_the_mean_eV": 0.21}, {"share": 0.25, "neighbours": "2 Hf at 2.13 to 2.25 Å and 2 Zr at 2.13 to 2.26 Å", "Bader_charge_e": -1.34, "shift_from_the_mean_eV": 0.23}, {"share": 0.25, "neighbours": "2 Hf at 2.04 to 2.13 Å and 1 Zr at 2.17 Å", "Bader_charge_e": -1.32, "shift_from_the_mean_eV": -0.22}, {"is_this_atom's": true, "share": 0.25, "neighbours": "2 Zr at 2.04 to 2.16 Å and 1 Hf at 2.13 Å", "Bader_charge_e": -1.32, "shift_from_the_mean_eV": -0.22}]}, {"line": "Zr 3d", "atom": "Zr17", "which": "of the Zr at and around the defect, the one with the largest initial-state shift, which is on or near a site of its own, 3.7 Å from the nearest part of the defect", "neighbours_in_r²SCAN": "7 O at 1.92 to 2.31 Å", "Bader_charge_in_r²SCAN_e": 2.62, "against": "the line of Zr in the perfect crystal", "shift_eV": {"r²SCAN": -0.85, "HSE06": -0.88, "PBEsol": -0.82}, "agreement_between_methods": "The three methods agree on the sign. They span 0.06 eV, or 7% of their mean size.", "parts_in_r²SCAN_eV": {"initial_state": -0.86, "screening": 0.01}, "alignment_and_images_included_in_r²SCAN_eV": -0.71, "reference_sites_in_r²SCAN": [{"neighbours": "7 O at 2.04 to 2.26 Å", "Bader_charge_e": 2.67}]}, {"line": "Hf 4f", "atom": "Hf11", "which": "of the Hf at and around the defect, the one with the largest initial-state shift, which is on or near a site of its own, 3.4 Å from the nearest part of the defect", "neighbours_in_r²SCAN": "7 O at 1.98 to 2.29 Å", "Bader_charge_in_r²SCAN_e": 2.62, "against": "the line of Hf in the perfect crystal", "shift_eV": {"r²SCAN": -0.86, "HSE06": -0.89, "PBEsol": -0.82}, "agreement_between_methods": "The three methods agree on the sign. They span 0.07 eV, or 8% of their mean size.", "parts_in_r²SCAN_eV": {"initial_state": -0.84, "screening": -0.02}, "alignment_and_images_included_in_r²SCAN_eV": -0.72, "reference_sites_in_r²SCAN": [{"neighbours": "7 O at 2.04 to 2.25 Å", "Bader_charge_e": 2.66}]}], "structure_in_r²SCAN": {"shape": "A 7-fold site of Zr is empty.", "largest_force_eV_per_Å": 0.03, "triplet_above_the_closed_shell_at_this_structure_and_k_point_eV": 4.47, "nearest_and_most_shifted_atoms": {"columns": "atom, x, y and z (Å from the defect's middle), Bader charge (e), and initial-state shift (eV; Hf 4f, O 1s and Zr 3d) from its own site in the perfect crystal, or for one of the defect's own atoms from its reference", "rows": ["O1 0.927 -1.802 -0.775 -1.21 -1.33", "O2 1.536 1.041 1.315 -1.26 -1.32", "O3 -1.871 -1.085 -0.850 -1.23 -1.14", "O4 -1.302 1.472 1.360 -1.28 -1.16", "O5 -1.230 1.556 -1.396 -1.29 -1.26", "O6 1.729 1.162 -1.405 -1.26 -1.08", "O7 -0.563 -0.983 2.279 -1.24 -1.22", "O8 2.102 -1.725 1.899 -1.32 -0.57", "Hf9 -2.235 0.015 -2.485 +2.65 -0.73", "Hf10 0.328 2.260 2.450 +2.64 -0.63", "Hf11 -2.243 0.040 2.526 +2.62 -0.84", "Hf12 0.330 2.295 -2.487 +2.65 -0.64", "Zr13 -2.579 2.306 -0.017 +2.65 -0.79", "Zr14 2.618 2.320 0.007 +2.65 -0.78", "O15 -0.580 -1.046 -3.336 -1.33 -0.55", "O16 0.830 3.375 -0.723 -1.32 -0.56", "Zr17 -2.605 -2.651 -0.005 +2.62 -0.86"]}, "primitive_cell_Å": ["0.0000 5.0511 0.0000", "-0.0077 0.0000 5.0781", "5.2654 0.0000 -0.0080"], "supercell_matrix": [[-2, 1, -1], [1, -2, -1], [-1, -2, 1]], "nearest_image_Å": 12.5}, "run_times": ["r²SCAN relaxation in VASP, with core levels and a triplet's single point (143 atoms): 1,074 s on 16 vCPUs (AMD EPYC).", "r²SCAN relaxation of the perfect cell in VASP, with core levels (144 atoms): 748 s on 16 vCPUs (AMD EPYC).", "r²SCAN single point in VASP, and its Bader charges in critic2, 2 runs (143 to 144 atoms): 177 to 243 s each on 16 vCPUs (AMD EPYC).", "r²SCAN single points without a core hole and with each, in VASP, from a semilocal warm-up, 4 runs (143 to 144 atoms): 438 to 1,357 s each on 16 vCPUs (AMD EPYC, Intel Xeon).", "HSE06 single point without a core hole, in VASP, from a semilocal warm-up, 2 runs (143 to 144 atoms): 1,109 to 1,276 s each on 16 vCPUs (AMD EPYC, Intel Xeon).", "HSE06 single point with a core hole, in VASP, from a semilocal warm-up, 9 runs (143 to 144 atoms): 953 to 1,809 s each on 16 vCPUs (AMD EPYC, Intel Xeon).", "PBEsol single points without a core hole and with each, in VASP, from a semilocal warm-up, 4 runs (143 to 144 atoms): 208 to 577 s each on 16 vCPUs (AMD EPYC, Intel Xeon).", "PBEsol single point without a core hole, in VASP, from a semilocal warm-up (144 atoms): 122 s on 16 vCPUs (AMD EPYC)."]}